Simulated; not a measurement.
{"formula": "AuSn4", "space_group": "Ccce", "property": "optical response and colour of a metal", "method": {"name": "r²SCAN", "program": "dft", "known_error": "In our tests on 21 metals, its reflectance near 633 nm missed the measured one by 4 percentage points in the median, but by 19 to 28 in copper, TiN and AuAl₂, and in an earlier test by 38 in VN."}, "notes": ["The spectrum is that of independent particles, without local fields or spin–orbit coupling. The free electrons' damping isn't calculated, but taken as 0.1 eV. The transitions between bands are smeared by 0.1 eV, and their lifetimes, which would smooth peaks and dips, are left out.", "A reflectance is a flat surface's at normal incidence, and the colour is that of its mirror reflection in daylight. They and ε are means over polarisations. The film is free-standing and has that mean ε, and the sunlight is AM1.5G. The sphere is far smaller than the wavelength, and a value for a range is a mean over photon energy.", "r²SCAN puts the filled d bands of Au too high, so any transitions from them begin too low, in a true metal by some tenths of an eV.", "The lowest plasmon is taken as the first energy at which ε₁ rises through zero with an ε₂ under 2, or under 5 if that zero is sharp. The strongest peak of energy loss can lie far higher. Over 8 eV ε₁ often grazes zero, so the plasmon can be many eV wide, and another zero could have counted. Its energy hasn't been tested against measurement.", "The remaining notes are on the crystal's structure and ground state.", "r²SCAN puts grey tin, the reference for Sn, about 0.1 eV per atom too far below white tin, the metal (against the real difference in Mehl et al., arXiv:2010.07168). So a metal's formation energy can be about 0.1 eV too high for each Sn atom, as our fit to measured intermetallics also finds, with a wide scatter. That changes its energy above the hull only where elemental Sn is a competing phase."], "values": {"unscreened_plasma_energy_of_free_electrons_eV": 5.5, "least_unscreened_plasma_energy_over_polarisations_eV": 5.41, "polarisation_of_plasmon_and_onset": "none, as they are those of the mean ε", "lowest_plasmon_eV": 13.42, "interband_onset_eV": null, "reflectance_percent": {"450 nm": 76, "550 nm": 76, "633 nm": 75, "650 nm": 75}, "permittivity_at_633_nm": {"ε1": -23, "ε2": 39}, "interband_ε2": {"0.5 eV": 99, "0.75 eV": 78, "1 eV": 78, "1.25 eV": 59, "1.5 eV": 53, "2 eV": 37, "3 eV": 14, "5 eV": 3.3}, "plasmonic_quality_−ε1/ε2_at_633_nm": 0.6, "colour_CIELAB": {"L*": 90, "a*": -1, "b*": 0, "C*": 1}, "sunlight_absorbed_by_an_opaque_piece_percent": 24, "daylight_through_a_10_nm_film_percent": 10, "width_of_hyperbolic_range_eV": 0.0, "absorption_of_a_small_sphere_in_water_um2_per_um3": {"400 to 700 nm": 7.3, "700 to 1350 nm": 2.3}, "mean_interband_ε2_from_800_to_2500_nm": 71}, "structure": {"origin_choice": 2, "cell": {"a": 6.574, "b": 11.858, "c": 6.539}, "sites": [["Au", "4a", 0, 0.25, 0.25], ["Sn", "16i", 0.1649, 0.1194, 0.5852]], "relaxed_in": "r²SCAN", "starting_structure": "a calculated one from the Materials Project"}, "ground_state": {"method": "r²SCAN", "program": "dft", "energy_above_hull_meV_per_atom": 80, "magnetic_order": "none"}, "notes_on_the_results": {"notes": ["The free electrons' plasma energy is 5.50 eV (5.7 along a, 5.4 along b and 5.4 along c). With the transitions between bands, the lowest plasmon lies at 13.42 eV, where the mean ε₁ rises through zero and ε₂, with the free electrons' part, is 0.47.", "The mean ε₂ of the transitions between bands is already over 1 at 0.3 eV, the lowest energy that is looked at, so no onset is given. A clear window, in which it stays under 1 just above the plasmon, is looked for only where the plasmon lies under 5 eV.", "At 633 nm, depending on the polarisation, it reflects 73% along a, 76% along b and 76% along c, a contrast of 3 points.", "The absorption of a small sphere of it in water has no strong, clear peak between 0.5 and 5 eV, but rises to 102 μm² per μm³ by 5 eV. The sphere's plasmon needs ε₁ near −3.5 and a small ε₂."]}, "run_times": {"this_property": ["r²SCAN single point with independent-particle optics (10 atoms, 240 k-points, 71 empty bands): 37 min on 4 vCPUs (AMD EPYC)."]}}